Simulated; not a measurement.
{"material": "P6₃/mmc PtSn(10-11) on Fm-3m ZrN(100)", "family": "joints between two conductors", "design": {"substrate": "ZrN", "film": "PtSn", "fit": 1}, "method": "One abrupt interface between two stoichiometric slabs in vacuum, at 0 K, with the film strained to the substrate. Each crystal was relaxed beforehand in r²SCAN+rVV10 in VASP. The learned potential PET-MAD ranked its faces and endings, and with D3 chose the arrangement, and but for a ferromagnet set the film's thinning and inner displacements and each slab's far face, which DFT holds as they are. r²SCAN+rVV10 in our DFT code (PAW, 480 eV, dipole correction) relaxed up to 6 Å on each side of the interface, and the same atoms of each slab alone, for up to three pairs of endings. The values are those of the pair with the highest work of separation less what its two cuts cost in the potential.", "check_against_measurements": {"summary": "The works were compared with published values for 30 pairs. The 6 pairs of solid elements, whose values rest on estimated surface energies, were 0.27 J/m² off (root mean square), but the 24 of a metal on a carbide, nitride or boride, mostly measured as liquid drops and then raised by 28% (the median by which the solid metals' calculated surface energies exceed their liquids' measured surface tensions), were 1.3 J/m² too high on average, and their differences hardly beat predicting none (1.15 against 1.26 J/m²). The work functions of 41 faces, nearly all of elements, were 0.31 eV off, and 0.11 eV too low on average. Works between other compounds, and the distance, are unchecked. About a fifth of the library was added after this comparison: most of its magnets, ordered alloys and semimetals, every crystal of over 24 atoms, and those with Pr, Nd or a noble gas.", "properties": {"work of separation": {"bar": "missed, with an error in a change of 1.18 J/m², against a bar of 0.45 and 1.44 for predicting no change", "least_change_taken_as_resolved": "1.45 J/m²"}, "contact potential": {"bar": "missed, with an error in a change of 0.41 eV, against a bar of 0.30 and 0.82 for predicting no change", "least_change_taken_as_resolved": "0.45 eV"}}}, "known_limit": "Where a line on other endings gives only their values, their warnings weren't printed. Such an ending may have a field, charge in its bands, next to no gap or rearranged atoms, as about half of those in a test of junctions did.", "warnings": ["Nothing tests whether the two crystals would react, or whether this interface could be grown. Other faces, endings or oxygen contents can give very different values."], "substrate": {"formula": "ZrN", "space_group": "Fm-3m", "lattice_lengths_A": [4.58, 4.58, 4.58], "face": "(100)", "cells_in_the_ending": 1, "outer_planes_before_relaxing": "ZrN, ZrN at 2.3 Å", "bare_work_function_eV": 2.15}, "film": {"formula": "PtSn", "space_group": "P6_3/mmc", "lattice_lengths_A": [4.128, 4.128, 5.466], "face": "(10-11)", "cells_in_the_ending": 1, "outer_planes_before_relaxing": "Pt, PtSn at 1.4 Å, Sn at 1.7 Å, Pt at 3.0 Å", "bare_work_function_eV": 4.92}, "fit": "3 cells of PtSn(10-11) on 8 of ZrN(100), with [01-1-1] along [001], in 83.9 Å² and 144 atoms; the film is strained by +4.6% and −0.8% in the plane and −1.6% along its normal", "values": {"work_of_separation_J_per_m2": 2.39, "shortest_distance_across_A": 2.13, "contact_potential_eV": 2.77}, "standard_errors": {}, "definitions": {"work_of_separation_J_per_m2": "The energy to part the interface into two relaxed slabs, with the film still strained.", "shortest_distance_across_A": "The shortest distance between an atom of the substrate and one of the film.", "contact_potential_eV": "The film's work function less the substrate's, on the bare faces that join."}, "search": ["the learned potential PET-MAD, with D3's dispersion, relaxed 32 placings of 2 pairs of endings, and has a work of separation of 2.27 J/m² for this one", "ZrN ends, before relaxing and in one cell of its face, in ZrN, ZrN at 2.3 Å", "PtSn ends, before relaxing and in one cell of its face, in Pt, PtSn at 1.4 Å, Sn at 1.7 Å, Pt at 3.0 Å"], "other_endings": ["in the same DFT with PtSn ending in PtSn, Sn at 0.5 Å, Pt at 1.7 Å, PtSn at 3.1 Å, which ranks 0.56 J/m² behind: contact potential +2.35 eV and work of separation 1.83 J/m²"], "bonding": "shortest distance across 2.13 Å (Pt–N, the film's atom first); contacts within 1.17 times their covalent radii and 0.7 Å of both atoms' shortest: Pt–N 2.4 per nm² at 2.13 Å, Pt–Zr 8.3 per nm² at 2.71–3.18 Å, Sn–Zr 6.0 per nm² at 3.24–3.58 Å", "structure": {"cell_A": [[6.477, 6.477, 0.0], [-6.477, 6.477, 0.0], [0.0, 0.0, 38.4]], "symbols": "Zr N Zr N Zr N Zr N Zr N Zr N Zr N Zr N Zr N Zr N Zr N Zr N Zr N Zr N Zr N Zr N Zr N Zr N Zr N Zr N Zr N Zr N Zr N Zr N Zr N Zr N Zr N Zr N Zr N Zr N Zr N Zr N Zr N Zr N Zr N Zr N Zr N Zr N Zr N Zr N Zr N Zr N Zr N Zr N Zr N Zr N Zr N Zr N Sn Pt Sn Pt Sn Pt Sn Pt Sn Pt Sn Pt Sn Pt Sn Pt Sn Pt Sn Pt Sn Pt Sn Pt Sn Pt Sn Pt Sn Pt Sn Pt Sn Pt Sn Pt Sn Pt Sn Pt Sn Pt Sn Pt Sn Pt Sn Pt", "substrate_atoms": 96, "positions_from_the_learned_potential_A": [[-1.62, 4.86, 7.58], [-3.23, 6.48, 7.37], [3.24, 9.71, 9.76], [-1.62, 4.86, 9.73], [-1.62, 4.86, 12.04], [-0.0, 3.24, 12.04], [-3.24, 3.24, 14.33], [-1.62, 4.86, 14.33], [-1.63, 4.88, 16.61], [-3.24, 3.25, 16.72], [3.22, 9.72, 19.01], [-1.65, 4.9, 18.75], [-1.62, 8.1, 7.58], [-3.23, 9.72, 7.37], [-3.24, 6.48, 9.76], [-1.62, 8.1, 9.73], [-1.62, 8.1, 12.04], [-0.0, 6.48, 12.04], [-3.24, 6.48, 14.33], [-1.62, 8.1, 14.33], [-1.62, 8.08, 16.61], [-3.24, 6.48, 16.73], [-3.29, 6.48, 19.14], [-1.65, 8.05, 18.75], [-4.86, 8.1, 7.58], [0.0, 3.24, 7.37], [-0.0, 12.95, 9.76], [-4.86, 8.1, 9.73], [1.62, 1.62, 12.04], [-3.24, 6.48, 12.04], [0.0, 0.0, 14.33], [1.62, 1.62, 14.33], [-4.85, 8.08, 16.6], [6.46, 6.48, 16.67], [-0.0, 12.95, 18.92], [1.6, 1.61, 18.84], [1.62, 4.86, 7.58], [0.0, 6.48, 7.37], [-0.0, 3.24, 9.76], [1.62, 4.86, 9.73], [1.62, 4.86, 12.04], [3.24, 3.24, 12.04], [0.0, 3.24, 14.33], [1.62, 4.86, 14.33], [1.64, 4.87, 16.62], [0.0, 3.25, 16.7], [0.04, 3.19, 18.9], [1.67, 4.86, 18.85], [1.62, 8.1, 7.58], [0.0, 9.72, 7.37], [-0.0, 6.48, 9.76], [1.62, 8.1, 9.73], [1.62, 8.1, 12.04], [3.24, 6.48, 12.04], [0.0, 6.48, 14.33], [1.62, 8.1, 14.33], [1.64, 8.08, 16.62], [0.01, 6.48, 16.74], [0.07, 6.48, 19.04], [1.67, 8.1, 18.85], [-4.86, 4.86, 7.58], [-6.47, 6.48, 7.37], [-0.0, 9.71, 9.76], [-4.86, 4.86, 9.73], [1.62, 11.34, 12.04], [3.24, 9.72, 12.04], [-0.0, 9.72, 14.33], [1.62, 11.34, 14.33], [-4.85, 4.87, 16.6], [0.0, 9.7, 16.7], [0.04, 9.76, 18.9], [1.6, 11.34, 18.84], [-1.62, 11.34, 7.58], [3.24, 6.48, 7.37], [-3.24, 9.71, 9.76], [-1.62, 11.33, 9.73], [4.86, 4.86, 12.04], [-0.0, 9.72, 12.04], [3.24, 3.24, 14.33], [4.86, 4.86, 14.33], [4.84, 4.86, 16.6], [-3.24, 9.7, 16.71], [3.23, 3.24, 19.0], [-1.63, 11.29, 18.81], [-1.62, 1.62, 7.58], [-3.23, 3.24, 7.37], [3.24, 6.48, 9.76], [-1.62, 1.62, 9.73], [4.86, 8.1, 12.04], [6.48, 6.48, 12.04], [3.24, 6.48, 14.33], [4.86, 8.1, 14.33], [4.84, 8.09, 16.6], [3.25, 6.48, 16.71], [3.29, 6.48, 19.14], [-1.63, 1.66, 18.8], [-3.03, 6.47, 31.03], [1.72, 10.79, 30.82], [-6.32, 6.47, 30.73], [-2.28, 4.31, 29.54], [1.72, 10.79, 28.18], [6.44, 6.47, 27.97], [-1.77, 6.47, 27.83], [-4.19, 6.48, 26.54], [6.3, 6.48, 25.27], [-1.88, 6.48, 25.14], [-3.62, 4.32, 24.87], [0.45, 10.85, 23.66], [-2.16, 6.48, 22.54], [-3.85, 4.21, 21.99], [-5.33, 6.48, 22.0], [-1.4, 4.59, 20.84], [3.45, 4.31, 31.03], [1.72, 2.15, 30.82], [0.15, 4.31, 30.73], [-2.28, 8.63, 29.54], [1.72, 2.16, 28.18], [-0.03, 4.32, 27.97], [-1.77, 10.79, 27.83], [2.29, 4.32, 26.54], [-0.13, 4.3, 25.26], [-1.9, 10.77, 25.05], [-3.62, 8.64, 24.87], [0.45, 2.11, 23.66], [-1.99, 10.61, 22.35], [-3.85, 8.74, 21.99], [0.94, 4.34, 22.03], [-1.4, 8.37, 20.84], [3.45, 8.63, 31.03], [1.72, 6.47, 30.82], [0.15, 8.63, 30.73], [4.2, 6.47, 29.54], [1.72, 6.48, 28.18], [-0.03, 8.63, 27.97], [-1.77, 2.16, 27.83], [2.29, 8.63, 26.54], [-0.13, 8.65, 25.26], [-1.9, 2.18, 25.05], [2.88, 6.48, 24.85], [0.45, 6.48, 23.69], [-1.99, 2.34, 22.35], [2.6, 6.48, 21.99], [0.94, 8.61, 22.03], [5.14, 6.48, 21.34]], "relaxed_positions_A": [[-1.62, 4.86, 7.58], [-3.23, 6.48, 7.37], [3.24, 9.71, 9.76], [-1.62, 4.86, 9.73], [-1.62, 4.86, 12.04], [0.0, 3.24, 12.04], [-3.24, 3.24, 14.33], [-1.62, 4.86, 14.33], [-1.62, 4.88, 16.62], [-3.24, 3.25, 16.73], [3.23, 9.72, 19.04], [-1.66, 4.91, 18.76], [-1.62, 8.1, 7.58], [-3.23, 9.72, 7.37], [-3.24, 6.48, 9.76], [-1.62, 8.1, 9.73], [-1.62, 8.1, 12.04], [0.0, 6.48, 12.04], [-3.24, 6.48, 14.33], [-1.62, 8.1, 14.33], [-1.62, 8.07, 16.62], [-3.25, 6.48, 16.74], [-3.28, 6.48, 19.16], [-1.66, 8.05, 18.76], [-4.86, 8.1, 7.58], [0.0, 3.24, 7.37], [-0.0, 12.95, 9.76], [-4.86, 8.1, 9.73], [1.62, 1.62, 12.04], [-3.24, 6.48, 12.04], [0.0, 0.0, 14.33], [1.62, 1.62, 14.33], [-4.84, 8.09, 16.6], [6.47, 6.48, 16.69], [-0.01, 12.95, 18.97], [1.59, 1.62, 18.83], [1.62, 4.86, 7.58], [0.0, 6.48, 7.37], [-0.0, 3.24, 9.76], [1.62, 4.86, 9.73], [1.62, 4.86, 12.04], [3.24, 3.24, 12.04], [0.0, 3.24, 14.33], [1.62, 4.86, 14.33], [1.65, 4.88, 16.62], [0.0, 3.24, 16.72], [0.03, 3.2, 18.93], [1.67, 4.86, 18.84], [1.62, 8.1, 7.58], [0.0, 9.72, 7.37], [-0.0, 6.48, 9.76], [1.62, 8.1, 9.73], [1.62, 8.1, 12.04], [3.24, 6.48, 12.04], [0.0, 6.48, 14.33], [1.62, 8.1, 14.33], [1.65, 8.08, 16.62], [0.02, 6.48, 16.76], [0.06, 6.48, 19.06], [1.67, 8.1, 18.84], [-4.86, 4.86, 7.58], [-6.47, 6.48, 7.37], [-0.0, 9.71, 9.76], [-4.86, 4.86, 9.73], [1.62, 11.34, 12.04], [3.24, 9.72, 12.04], [0.0, 9.72, 14.33], [1.62, 11.34, 14.33], [-4.84, 4.87, 16.6], [0.0, 9.71, 16.72], [0.03, 9.76, 18.93], [1.59, 11.33, 18.83], [-1.62, 11.34, 7.58], [3.24, 6.48, 7.37], [-3.24, 9.71, 9.76], [-1.62, 11.33, 9.73], [4.86, 4.86, 12.04], [0.0, 9.72, 12.04], [3.24, 3.24, 14.33], [4.86, 4.86, 14.33], [4.83, 4.86, 16.61], [-3.24, 9.71, 16.73], [3.23, 3.23, 19.04], [-1.64, 11.29, 18.79], [-1.62, 1.62, 7.58], [-3.23, 3.24, 7.37], [3.24, 6.48, 9.76], [-1.62, 1.62, 9.73], [4.86, 8.1, 12.04], [6.48, 6.48, 12.04], [3.24, 6.48, 14.33], [4.86, 8.1, 14.33], [4.83, 8.09, 16.61], [3.25, 6.48, 16.71], [3.28, 6.48, 19.18], [-1.64, 1.67, 18.79], [-3.01, 6.47, 31.03], [1.73, 10.79, 30.83], [-6.31, 6.47, 30.73], [-2.26, 4.31, 29.54], [1.74, 10.8, 28.18], [6.46, 6.48, 27.98], [-1.75, 6.48, 27.83], [-4.17, 6.48, 26.55], [6.3, 6.48, 25.28], [-1.85, 6.48, 25.17], [-3.62, 4.33, 24.9], [0.47, 10.88, 23.67], [-2.17, 6.48, 22.56], [-3.81, 4.21, 22.01], [-5.28, 6.48, 21.97], [-1.37, 4.59, 20.85], [3.46, 4.32, 31.03], [1.73, 2.15, 30.83], [0.17, 4.32, 30.73], [-2.26, 8.63, 29.54], [1.74, 2.16, 28.18], [-0.02, 4.32, 27.98], [-1.75, 10.8, 27.83], [2.3, 4.32, 26.55], [-0.11, 4.3, 25.25], [-1.9, 10.75, 25.06], [-3.62, 8.63, 24.9], [0.47, 2.08, 23.67], [-1.96, 10.61, 22.35], [-3.82, 8.75, 22.01], [0.96, 4.34, 22.05], [-1.37, 8.37, 20.85], [3.46, 8.63, 31.03], [1.73, 6.47, 30.83], [0.17, 8.63, 30.73], [4.22, 6.47, 29.54], [1.74, 6.48, 28.18], [-0.02, 8.64, 27.98], [-1.75, 2.16, 27.83], [2.3, 8.64, 26.55], [-0.11, 8.65, 25.25], [-1.9, 2.21, 25.06], [2.89, 6.48, 24.88], [0.46, 6.48, 23.7], [-1.96, 2.34, 22.35], [2.62, 6.48, 21.99], [0.96, 8.62, 22.05], [5.18, 6.48, 21.35]], "largest_force_eV_per_A": 0.029}, "run_times": ["structure search with the learned potential PET-MAD and D3 (144 atoms): 216 s on 16 vCPUs (Intel Xeon).", "r²SCAN+rVV10 relaxation of a slab in our DFT code, 5 runs (48 to 144 atoms): 38 to 297 s each on 16 vCPUs (AMD EPYC, Intel Xeon).", "r²SCAN+rVV10 single point of a slab in our DFT code, 5 runs (48 to 144 atoms): 51 to 261 s each on 16 vCPUs (AMD EPYC, Intel Xeon)."]}